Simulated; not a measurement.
{"formula": "AuIn5Te8", "space_group": "P-42m", "property": "band gap", "method": {"name": "HSE06, without phonons or spin–orbit coupling, but for the values that name the coupling", "program": "dft", "known_error": "In our tests on 27 semiconductors to which it gave under 1 eV, HSE06 missed the measured gap by 0.2 eV on average."}, "notes": ["The change that spin–orbit coupling makes to the gap is from HSE06 made self-consistent with it.", "In our tests on 16 gaps under 4 eV, HSE06 with the coupling was 0.2 eV narrower than measured on average, and it can be 1 eV narrower in an ionic crystal."], "values": {"band_gap_eV": 0.94, "gap_type": "direct", "valence_top_at": "Γ", "conduction_bottom_at": "Γ", "least_direct_gap_eV": 0.94, "band_gap_with_spin_orbit_eV": 0.71, "least_direct_gap_with_spin_orbit_eV": 0.71}, "measured": ["Measured on AuIn5Te8 (alloy, P-42c): band gap 0.77 eV (UV-vis absorption)."], "structure": {"cell": {"a": 6.218, "c": 12.54}, "sites": [["Au", "1a", 0, 0, 0], ["In", "1b", 0.5, 0.5, 0.5], ["In", "4m", 0, 0.5, 0.2425], ["Te", "4n", 0.2228, 0.2228, 0.387], ["Te", "4n", 0.271, 0.271, 0.8918]], "relaxed_in": "r²SCAN+rVV10", "starting_structure": "a guess, made by putting other elements into another crystal's structure, and relaxing or resizing it with learned potentials"}, "ground_state": {"method": "r²SCAN+rVV10", "program": "dft", "energy_above_hull_meV_per_atom": 4, "band_gap_eV": 0.59, "band_gap_with_spin_orbit_eV": 0.41, "magnetic_order": "none"}, "notes_on_the_results": {"notes": ["The coupling changes the ground state's gap by at most a third, and on average narrows its direct gaps by under a third of the least one, so the bands are taken not to be inverted by it."]}, "run_times": {"this_property": ["HSE06 single point with band energies (14 atoms, 75 k-points, bands at 7 k-points): 41 s on 32 vCPUs (AMD EPYC).", "HSE06 single point with band energies, 2 runs (14 atoms): 34 s (8 k-points, bands at 5 k-points) and 56 s (32 k-points, bands at 2 k-points) on 16 vCPUs (AMD EPYC).", "HSE06+SOC single point (14 atoms, 32 k-points): 2.5 min on 32 vCPUs (AMD EPYC).", "Together these used 2.1 vCPU-hours."]}}